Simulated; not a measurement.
{"material": "amorphous SiO₂/largely crystalline HfO₂ with an oxide layer of Sm, at 10.9×10¹⁴ cations/cm²", "family": "thinner and thicker dipole layers between amorphous silica and largely crystalline hafnia", "design": {"dopant": "Sm", "codopant": null, "share": 50, "cations": 12}, "added_cations_1e14_per_cm2": {"Sm": 10.88}, "method": "Learned potentials made this structure. NEP89 quenched the two films, and PET-MAD relaxed them, and then, with every mass set to 25 u, melted the middle of the stack at 5000 K, held it at 3200 K for 4.5 ps, cooled it to 1400 K in 9 ps and then to 100 K, and relaxed it. r²SCAN in our DFT code at 500 eV (PAW, Γ point, dipole correction) then relaxed it for up to 12 steps, towards 0.12 eV/Å. Atoms tagged 0 stayed where the potentials put them, and those tagged 2 moved as one body. The undoped stacks' and crystalline oxides' values were calculated beforehand in our DFT code, with the same PAW files. A threshold shift is the vacuum step of a blank, which is the same stack with a layer of HfO₂, less this stack's. The learned potential is poor for open 4f shells, so it melted Y in place of Sm, and only the DFT relaxation tells the two apart. There Sm is trivalent, with its 4f electrons held in the core, so their levels are left out of the gap. The blank's layer has as many cations as this one. What HSE06 adds to the blank is taken from a blank with eight. No cell was tested for whether bonds still join the silica to the hafnia.", "check_against_measurements": "At this dose the method failed its check. With La, Al and Y, mean shifts from the blank were 0.37 V off, where predicting no shift gives 0.29, though the three came out in the measured order. From the stack with no layer, which wasn't the check's zero, they were 0.20 V off. The measured values were interpolated or scaled from other doses, and the other elements and quantities are unchecked at this one. No measured shift was compared for Sm.", "limits": "There is no silicon channel, gate metal or fixed charge, and the layer was put at the interface by hand. The potentials have no explicit long-range electrostatics. PET-MAD's energies favour large dipoles more than r²SCAN's do, so it probably exaggerates differences between layers. The slab's free faces can set its gap. The melt's height is fixed by an assumed volume for each oxide, which the added thickness mostly repeats.", "note": "This is one small glass. Its step scatters from glass to glass by 0.6 to 1.2 V, depending on the layer, so only the mean of many is a prediction. A state's shares are as our DFT code divides it among the atoms, and another division would give other shares.", "caution": "Some of these results are doubtful; see the notes after them.", "zero_of_the_shifts": "The blank only adds HfO₂ to HfO₂, which should shift nothing, yet its vacuum step lies 0.41 ± 0.05 V from that of the stack with no layer, for an unknown cause. So the zero of these shifts is unsure by about that much, and those from the blank were mostly more negative than the measured ones.", "threshold_shift_of_all_cells_V": {"mean": -0.687, "standard_error": 0.083, "cells": 125, "mean_from_the_stack_with_no_layer": -0.275}, "left_out_of_the_mean_because": "the gap was under 0.2 eV", "r2SCAN": {"vacuum_step_hafnia_less_silica_eV": -0.379, "slab_gap_eV": 0.009, "highest_filled_state_shares": {"Si": 0.16, "O": 0.81, "Hf": 0.02, "Sm": 0.02}, "lowest_empty_state_shares": {"Si": 0.21, "O": 0.76, "Hf": 0.01, "Sm": 0.02}, "threshold_shift_V": -1.235, "largest_force_left_eV_per_angstrom": 0.087, "dopants": {"Sm": {"effective_coordination_number": 5.51, "oxygen_bond_angstrom": 2.336, "share_of_its_oxygens_on_Si": 0.35, "share_of_its_oxygens_on_Hf": 0.53}}, "Si_O_Si_bridges": 41, "oxygens_on_one_Si": 12, "O_O_bonds": 0}, "structure_from_the_learned_potentials": {"cell_angstrom": [10.5, 10.5, 31.0], "elements": "Si O Si O O Si Si O Si O O O O Si O Si O O O O Si O Si O O Si Si Si O O O O Si O O Si O O O Si O O O Si O Si O O O O O O O Si Si O O O O O O O Si Si Si O Si O O Si O O Hf Hf Hf Hf Hf O O O Hf Hf O Hf Hf O O O O O O Hf O O O O O O Hf Hf O Hf O O O O O O Hf O O O Hf O Hf O Hf Hf O O O O O Hf O Hf O O O O O Hf Hf O Hf Hf O O O O O O O O O Sm Sm Sm O O O O O O O O Sm Sm O O Sm Sm O O Sm O O Sm O O Sm Sm Sm O", "tags": "111100101001000000000101111000010101001010100010101100110001111111110011222122222111221121121212111112121112121222121121221212121221122121112122111111111111111111111111111111", "positions_angstrom": [[7.127, 4.785, 9.204], [5.584, 2.328, 11.893], [0.094, 4.308, 13.544], [1.498, 4.041, 12.586], [0.617, 8.298, 5.851], [5.634, 7.336, 8.532], [5.535, 3.952, 11.66], [6.863, 6.361, 8.981], [7.681, 8.13, 12.56], [8.092, 10.269, 7.927], [0.619, 5.64, 5.987], [4.919, 7.957, 9.832], [3.835, 1.949, 5.361], [0.667, 4.243, 6.817], [4.625, 6.351, 7.706], [8.202, 0.136, 6.333], [4.425, 3.103, 7.602], [7.179, 9.641, 5.521], [0.771, 4.534, 8.415], [8.822, 2.155, 8.561], [4.677, 1.736, 8.441], [5.896, 4.181, 10.066], [8.435, 2.931, 7.195], [0.594, 5.24, 14.782], [6.451, 4.699, 12.716], [2.54, 5.171, 11.844], [4.432, 1.305, 11.292], [1.352, 7.004, 6.447], [7.817, 1.752, 6.21], [5.42, 7.312, 5.359], [9.778, 3.491, 6.495], [9.189, 7.194, 17.661], [3.579, 0.453, 6.004], [9.603, 5.061, 12.516], [2.006, 3.444, 6.384], [4.883, 8.84, 11.22], [9.753, 10.49, 5.852], [1.272, 7.04, 8.08], [3.602, 8.675, 12.122], [5.799, 8.831, 5.926], [5.112, 10.406, 10.852], [2.869, 7.014, 5.898], [3.4, 1.202, 12.509], [7.788, 0.97, 8.976], [6.238, 1.427, 8.765], [0.658, 9.84, 6.349], [8.429, 4.682, 10.159], [2.009, 0.063, 5.794], [10.361, 6.34, 10.234], [0.725, 9.852, 7.958], [8.152, 0.559, 10.483], [8.23, 6.99, 11.556], [3.978, 0.544, 7.582], [3.627, 3.347, 6.206], [10.142, 3.286, 18.597], [10.206, 9.463, 10.257], [5.976, 8.555, 7.519], [4.214, 4.76, 5.608], [7.401, 4.099, 7.718], [2.269, 5.58, 10.294], [4.301, 1.329, 16.863], [3.904, 1.912, 9.862], [9.143, 5.757, 11.14], [1.057, 5.896, 9.261], [9.38, 10.378, 11.355], [3.963, 4.39, 11.912], [1.154, 9.642, 9.535], [1.027, 3.148, 19.629], [4.566, 9.791, 5.443], [4.319, 6.324, 6.103], [8.647, 9.414, 12.445], [2.531, 6.308, 12.966], [6.905, 4.409, 24.109], [9.493, 2.656, 25.207], [4.242, 9.658, 25.2], [2.714, 4.367, 20.182], [9.495, 9.655, 25.205], [8.346, 0.909, 25.633], [5.496, 6.156, 23.624], [2.775, 6.158, 23.82], [1.659, 4.409, 24.111], [5.92, 6.313, 21.18], [3.607, 3.272, 18.671], [10.289, 2.637, 21.511], [9.492, 6.154, 25.207], [5.536, 4.411, 25.584], [6.608, 0.954, 22.047], [4.368, 0.337, 20.746], [0.286, 7.911, 25.573], [3.524, 8.104, 18.474], [6.108, 2.242, 19.56], [1.659, 7.909, 24.104], [7.837, 9.648, 17.623], [8.345, 4.409, 25.635], [3.574, 2.818, 21.192], [0.286, 4.404, 25.581], [6.34, 4.402, 21.819], [1.396, 1.125, 21.806], [2.798, 7.755, 20.315], [0.045, 9.7, 21.329], [1.472, 7.754, 22.028], [6.908, 7.904, 24.105], [6.977, 9.539, 20.005], [2.772, 2.661, 23.824], [2.129, 0.738, 18.316], [10.081, 2.884, 14.076], [5.858, 4.792, 17.892], [0.248, 2.651, 23.625], [8.457, 8.368, 19.14], [8.026, 6.154, 23.813], [6.86, 7.866, 22.071], [5.493, 2.667, 23.624], [6.909, 0.908, 24.106], [2.772, 9.659, 23.812], [5.76, 9.608, 21.506], [5.535, 0.91, 25.572], [2.654, 1.041, 20.197], [5.536, 2.552, 21.413], [8.346, 7.901, 25.633], [9.487, 4.49, 21.624], [8.021, 2.66, 23.819], [3.096, 7.912, 25.631], [9.401, 0.867, 21.708], [4.243, 2.66, 25.21], [9.595, 7.8, 20.929], [1.656, 0.908, 24.106], [7.577, 7.665, 14.111], [3.095, 0.907, 25.631], [1.576, 4.465, 21.961], [0.244, 9.66, 23.62], [5.536, 7.909, 25.576], [7.736, 5.657, 17.677], [5.524, 2.82, 17.625], [3.095, 4.412, 25.641], [4.244, 6.159, 25.209], [0.126, 6.101, 21.504], [5.495, 9.654, 23.617], [2.264, 10.33, 14.835], [7.164, 6.619, 19.6], [4.131, 5.799, 20.204], [0.251, 6.154, 23.626], [6.863, 0.69, 14.836], [0.286, 0.904, 25.579], [8.018, 9.656, 23.823], [9.68, 4.806, 18.32], [3.18, 8.212, 14.167], [6.876, 9.155, 15.771], [7.988, 2.528, 15.357], [4.689, 9.28, 15.533], [7.431, 2.179, 17.371], [4.43, 6.277, 15.066], [6.173, 8.409, 12.097], [5.737, 3.232, 15.465], [8.089, 4.791, 15.89], [6.534, 7.002, 16.691], [9.704, 9.927, 19.519], [0.576, 6.221, 16.791], [7.907, 0.883, 19.101], [10.409, 0.825, 12.083], [9.18, 2.562, 19.675], [2.862, 4.808, 14.696], [4.715, 1.282, 14.714], [0.007, 2.579, 17.212], [4.488, 7.996, 21.318], [6.536, 5.7, 14.643], [1.873, 9.583, 20.341], [1.483, 6.143, 19.879], [4.378, 6.418, 17.3], [2.002, 7.739, 16.128], [2.72, 2.672, 14.93], [2.936, 9.712, 16.935], [2.236, 2.579, 17.098], [1.438, 1.382, 13.501], [2.486, 4.996, 16.885]]}, "structure_after_r2SCAN": {"cell_angstrom": [10.5, 10.5, 31.0], "elements": "Si O Si O O Si Si O Si O O O O Si O Si O O O O Si O Si O O Si Si Si O O O O Si O O Si O O O Si O O O Si O Si O O O O O O O Si Si O O O O O O O Si Si Si O Si O O Si O O Hf Hf Hf Hf Hf O O O Hf Hf O Hf Hf O O O O O O Hf O O O O O O Hf Hf O Hf O O O O O O Hf O O O Hf O Hf O Hf Hf O O O O O Hf O Hf O O O O O Hf Hf O Hf Hf O O O O O O O O O Sm Sm Sm O O O O O O O O Sm Sm O O Sm Sm O O Sm O O Sm O O Sm Sm Sm O", "tags": "111100101001000000000101111000010101001010100010101100110001111111110011222122222111221121121212111112121112121222121121221212121221122121112122111111111111111111111111111111", "positions_angstrom": [[7.152, 4.794, 9.167], [5.784, 2.273, 11.814], [0.222, 4.18, 13.277], [1.528, 4.018, 12.229], [0.617, 8.298, 5.851], [5.634, 7.336, 8.532], [5.616, 3.889, 11.564], [6.863, 6.361, 8.981], [7.618, 7.976, 12.531], [8.092, 10.269, 7.927], [0.619, 5.64, 5.987], [4.931, 7.936, 9.829], [3.835, 1.949, 5.361], [0.667, 4.243, 6.817], [4.625, 6.351, 7.706], [8.202, 0.136, 6.333], [4.425, 3.103, 7.602], [7.179, 9.641, 5.521], [0.771, 4.534, 8.415], [8.822, 2.155, 8.561], [4.677, 1.736, 8.441], [5.933, 4.127, 9.979], [8.435, 2.931, 7.195], [0.744, 5.14, 14.464], [6.461, 4.724, 12.594], [2.678, 5.088, 11.633], [4.65, 1.212, 11.269], [1.352, 7.004, 6.447], [7.817, 1.752, 6.21], [5.42, 7.312, 5.359], [9.778, 3.491, 6.495], [9.333, 7.154, 17.669], [3.579, 0.453, 6.004], [9.543, 4.908, 12.445], [2.006, 3.444, 6.384], [4.895, 8.796, 11.203], [9.753, 10.49, 5.852], [1.272, 7.04, 8.08], [3.49, 8.786, 11.922], [5.799, 8.831, 5.926], [5.374, 10.316, 10.881], [2.869, 7.014, 5.898], [3.683, 1.057, 12.527], [7.788, 0.97, 8.976], [6.238, 1.427, 8.765], [0.658, 9.84, 6.349], [8.494, 4.678, 10.052], [2.009, 0.063, 5.794], [10.495, 6.273, 10.316], [0.725, 9.852, 7.958], [8.17, 0.56, 10.473], [8.228, 6.931, 11.461], [3.978, 0.544, 7.582], [3.627, 3.347, 6.206], [10.342, 3.208, 18.582], [9.897, 9.149, 10.084], [5.976, 8.555, 7.519], [4.214, 4.76, 5.608], [7.401, 4.099, 7.718], [2.46, 5.584, 10.107], [4.517, 1.259, 16.797], [3.958, 1.787, 9.899], [9.174, 5.7, 11.093], [1.125, 5.865, 9.248], [9.297, 10.184, 11.26], [4.012, 4.174, 11.763], [0.871, 9.297, 9.467], [1.293, 3.056, 19.46], [4.566, 9.791, 5.443], [4.319, 6.324, 6.103], [8.47, 9.338, 12.359], [2.778, 6.219, 12.747], [7.172, 4.233, 24.084], [9.76, 2.48, 25.183], [4.509, 9.482, 25.175], [2.938, 4.228, 20.114], [9.762, 9.479, 25.18], [8.613, 0.733, 25.608], [5.763, 5.981, 23.6], [3.041, 5.982, 23.795], [1.926, 4.233, 24.086], [6.131, 6.132, 21.223], [3.876, 3.554, 18.396], [10.582, 2.552, 21.521], [9.759, 5.978, 25.182], [5.803, 4.235, 25.559], [6.874, 0.777, 21.943], [4.573, 0.098, 20.764], [0.553, 7.735, 25.549], [3.705, 7.874, 18.436], [6.169, 2.102, 19.553], [1.926, 7.733, 24.079], [8.088, 9.535, 17.727], [8.611, 4.233, 25.61], [3.769, 2.612, 20.999], [0.552, 4.228, 25.556], [6.538, 4.205, 21.786], [1.648, 0.901, 21.835], [3.032, 7.566, 20.311], [0.324, 9.514, 21.377], [1.718, 7.604, 22.001], [7.175, 7.728, 24.08], [7.07, 9.275, 19.921], [3.038, 2.485, 23.799], [2.426, 0.665, 18.335], [10.346, 2.724, 13.847], [6.239, 4.576, 17.929], [0.514, 2.475, 23.6], [8.656, 8.183, 19.263], [8.293, 5.979, 23.789], [7.113, 7.699, 22.036], [5.76, 2.491, 23.599], [7.176, 0.733, 24.081], [3.038, 9.483, 23.787], [5.966, 9.401, 21.522], [5.802, 0.734, 25.548], [2.871, 0.783, 20.241], [5.717, 2.381, 21.433], [8.612, 7.725, 25.608], [9.706, 4.343, 21.637], [8.288, 2.484, 23.794], [3.362, 7.736, 25.606], [9.686, 0.737, 21.688], [4.509, 2.484, 25.185], [9.831, 7.62, 20.968], [1.923, 0.732, 24.081], [7.715, 7.493, 14.061], [3.362, 0.731, 25.606], [1.779, 4.225, 21.908], [0.511, 9.484, 23.595], [5.803, 7.733, 25.552], [7.969, 5.556, 17.746], [5.782, 2.661, 17.615], [3.362, 4.236, 25.616], [4.511, 5.983, 25.185], [0.366, 5.933, 21.51], [5.762, 9.478, 23.592], [2.264, 10.061, 14.826], [7.409, 6.425, 19.649], [4.375, 5.651, 20.172], [0.518, 5.978, 23.602], [7.293, 0.59, 14.859], [0.552, 0.728, 25.554], [8.285, 9.48, 23.798], [9.902, 4.74, 18.368], [3.44, 8.085, 14.051], [7.143, 9.0, 15.79], [8.526, 2.399, 15.51], [4.939, 9.323, 15.372], [7.651, 1.975, 17.457], [4.592, 6.141, 15.088], [6.024, 8.179, 12.232], [6.078, 3.177, 15.459], [8.532, 4.752, 15.947], [6.697, 6.822, 16.735], [9.89, 9.766, 19.617], [0.545, 6.066, 16.521], [8.093, 0.769, 19.317], [10.561, 0.43, 11.844], [9.448, 2.498, 19.715], [3.044, 4.662, 14.484], [5.111, 1.22, 14.607], [0.035, 2.499, 17.138], [4.696, 7.8, 21.36], [6.732, 5.438, 14.695], [2.062, 9.375, 20.262], [1.738, 5.972, 19.897], [4.493, 5.994, 17.432], [2.127, 7.63, 15.967], [2.894, 2.473, 14.794], [3.202, 9.563, 16.935], [2.407, 2.492, 17.014], [1.605, 1.103, 13.363], [2.468, 4.88, 16.661]]}, "notes_on_the_results": {"known_limit": "Where our DFT code holds a lanthanide's 4f shell in the core, it uses pslibrary's PAW files with an added f projector. That projector was set by agreement with VASP, so a repeat in VASP isn't wholly independent. "}, "run_times": ["melt and quench of 2 cells with the learned potential PET-MAD, 64 runs (174 atoms): 2,109 to 6,602 s each on 4 vCPUs (AMD EPYC, Intel Xeon).", "r²SCAN relaxation in our DFT code, 126 runs (174 atoms): 210 to 1,578 s each on 16 vCPUs (AMD EPYC, Intel Xeon).", "HSE06 single point in our DFT code, 4 runs (174 atoms): 785 to 1,140 s each on 16 vCPUs (AMD EPYC, Intel Xeon)."]}